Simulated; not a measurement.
{"formula": "Tl2AgNbS4", "space_group": "Fddd", "property": "band gap under pressure", "method": {"name": "r²SCAN+rVV10, from cells of slightly less and more volume with the shape and atoms relaxed, at 0 K", "program": "dft", "known_error": "In our tests of r²SCAN on nine mostly stiff crystals without moments, the gap's dE/d ln V was on average 1.0 eV from the measured one and its dE/dP 7 meV per GPa, though a soft crystal's error per GPa can be many times that."}, "notes": ["The slopes leave out spin–orbit coupling, which can change them.", "The remaining notes are on the crystal's structure and ground state.", "r²SCAN+rVV10 puts Cu's and Ag's filled d levels too high, so such a compound's gap is typically 0.6 to 1.1 eV too narrow, and can close."], "caution": "Some of these results are doubtful; see the notes after them.", "values": {"gap_slope_with_pressure_meV_per_GPa": -104, "gap_slope_with_log_volume_eV": 2.61, "least_direct_gap_slope_with_log_volume_eV": 2.59, "hydrostatic_bulk_modulus_GPa": 25.1}, "structure": {"origin_choice": 2, "cell": {"a": 5.909, "b": 13.043, "c": 22.056}, "sites": [["Tl", "16g", 0.125, 0.125, 0.4464], ["Ag", "8a", 0.125, 0.125, 0.125], ["Nb", "8b", 0.125, 0.125, 0.625], ["S", "32h", 0.0884, 0.2715, 0.9363]], "relaxed_in": "r²SCAN+rVV10", "starting_structure": "a calculated one, made by putting other elements into a structure from the Materials Project or the Crystallography Open Database and relaxing it with the learned potential PET-OMat"}, "ground_state": {"method": "r²SCAN+rVV10", "program": "dft", "energy_above_hull_meV_per_atom": 11, "band_gap_eV": 2.06, "band_gap_with_spin_orbit_eV": 2.0, "magnetic_order": "none"}, "notes_on_the_results": {"notes": ["With 2% less and more volume (steps of 0.02 in ln V), and the shape and atoms relaxed, the pressure changes by +0.53 and −0.47 GPa, which is a bulk modulus of 25.1 GPa. Each 1% of volume changes a by 0.13%, b by 0.60% and c by 0.27%.", "The r²SCAN+rVV10 gap changes by −54 meV when squeezed and by +50 meV when stretched, so dE/d ln V is 2.61 eV and dE/dP is −103.9 meV per GPa.", "The least direct gap changes by −54 meV when squeezed and by +50 meV when stretched, so its dE/d ln V is 2.59 eV and its dE/dP is −103.1 meV per GPa.", "Its elastic constants didn't settle whether the structure is mechanically stable, and these results are for it with its symmetry kept.", "The remaining notes are on the crystal's structure and ground state.", "The crystal lies 11 meV per atom above another structure of this formula, one built by analogy with a form of Tl₂AgTaS₄, in space group P2_1/c."]}, "run_times": {"this_property": ["r²SCAN+rVV10 relaxation in a fixed cell, 8 runs (16 atoms, 120 k-points): from 12 s (2 steps) to 39 s (3 steps) on 16 vCPUs, summing to 3.3 min.", "r²SCAN+rVV10 single point with band energies, 3 runs (16 atoms, bands at 26 k-points): from 5 s to 9 s (both of those: 20 k-points) on 16 vCPUs, summing to 20 s.", "Together these used 59 vCPU-minutes."]}}